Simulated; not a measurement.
{"formula": "CaMgSi2O6", "space_group": "C2/c", "property": "effective masses", "method": {"name": "r²SCAN without spin–orbit coupling or phonons, as the bare bands' conductivity masses, averaged over each edge's carriers at 300 K", "program": "The DFT code and BoltzTraP2 26.3.1"}, "notes": ["A carrier's mass is the harmonic mean over directions.", "The distance to the next band is the least at one k-point, among the states within 0.1 eV of the edge.", "The remaining notes are on the crystal's structure and ground state.", "The gap in r²SCAN is typically 20 to 30% too narrow, by our tests."], "caution": "Some of these results are doubtful; see the notes after them.", "structure": {"cell": {"a": 9.759, "b": 8.907, "c": 5.26, "beta": 105.99}, "sites": [["Ca", "4e", 0, 0.1993, 0.25], ["Mg", "4e", 0, 0.5913, 0.25], ["Si", "8f", 0.2136, 0.0935, 0.7691], ["O", "8f", 0.1156, 0.4123, 0.1425], ["O", "8f", 0.1382, 0.2505, 0.6799], ["O", "8f", 0.1494, 0.0174, 0.0028]], "relaxed_in": "r²SCAN", "starting_structure": "a measured one from the Crystallography Open Database"}, "values": {"electron_mass_mₑ": 0.46, "electron_masses_by_direction_mₑ": {"at 33° from c": 0.43, "along b": 0.47, "at 33° from the normal to the bc plane": 0.5}, "electron_density_of_states_mass_mₑ": 0.46, "effective_density_of_conduction_states_at_300_K_per_cm3": 7.8e+18, "conduction_bottom_at": "Γ", "distance_to_the_next_conduction_band_eV": 1.63, "hole_mass_mₑ": 3.7, "hole_masses_by_direction_mₑ": {"at 35° from c": 1.6, "at 35° from the normal to the bc plane": 7.9, "along b": 13}, "hole_density_of_states_mass_mₑ": 5.8, "effective_density_of_valence_states_at_300_K_per_cm3": 3.5e+20, "valence_top_at": "Γ", "distance_to_the_next_valence_band_eV": 0.06}, "ground_state": {"method": "r²SCAN", "program": "dft", "energy_above_hull_meV_per_atom": 0, "magnetic_order": "none"}, "notes_on_the_results": {"notes": ["The remaining notes are on the crystal's structure and ground state.", "Learned potentials relaxed some other structures of this formula and put them higher, and DFT didn't calculate them, so one may still be lower."], "on_the_method": {"known_error": "We have no test on bands as narrow as its holes', whose masses depend strongly on the functional, and whose real carriers often hop as small polarons, while in our tests the electrons' masses of 12 semiconductors were 8% off HSE06's."}}, "run_times": {"this_property": ["r²SCAN single point with band energies, 5 runs (20 atoms, 45 k-points): from 7 s (bands at 84 k-points) to 16 s (bands at 320 k-points) on 16 vCPUs (AMD EPYC), summing to 59 s.", "BoltzTraP2, band interpolation and Boltzmann transport (20 atoms, 5 bands, 605 irreducible k-points): 7 s on 4 vCPUs (Intel Xeon).", "Together these used 16 vCPU-minutes."]}}